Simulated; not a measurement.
{"formula": "Mg8Zn", "space_group": "I4/mmm", "property": "electric field gradients and quadrupole couplings", "method": {"name": "r²SCAN", "program": "dft", "known_error": "In our tests on 74 crystals, 83 quadrupole couplings of various elements lay typically 10% from the measured ones, and within 25% four times in five, though small ones can be far off."}, "notes": ["The gradients are for atoms at rest. Vzz is the tensor's principal value of largest size. A coupling is the size of eQVzz/h, for the isotope's tabulated quadrupole moment Q (Stone, IAEA, INDC(NDS)-0833, 2021). A site's number counts its element's sites in the structure's order."], "caution": "Some of these results are doubtful; see the notes after them.", "values": {"sites": {"Mg1": {"Vzz_1e21_V_per_m2": 0.07, "asymmetry": 0.69, "isotope": "25Mg", "quadrupole_coupling_size_MHz": 0.357, "highest_NQR_line_MHz": 0.099}, "Mg2": {"Vzz_1e21_V_per_m2": 0.09, "asymmetry": 0.22, "isotope": "25Mg", "quadrupole_coupling_size_MHz": 0.454, "highest_NQR_line_MHz": 0.135}, "Zn": {"Vzz_1e21_V_per_m2": -0.54, "asymmetry": 0.0, "Vzz_axis": "along c", "isotope": "67Zn", "quadrupole_coupling_size_MHz": 1.6, "highest_NQR_line_MHz": 0.479}}}, "structure": {"cell": {"a": 9.344, "c": 4.404}, "sites": [["Mg", "8h", 0.3385, 0.3385, 0], ["Mg", "8i", 0.3273, 0, 0], ["Zn", "2a", 0, 0, 0]], "relaxed_in": "r²SCAN", "starting_structure": "a calculated one from the Alexandria database"}, "ground_state": {"method": "r²SCAN", "program": "dft", "energy_above_hull_meV_per_atom": 42, "magnetic_order": "none"}, "notes_on_the_results": {"notes": ["At Mg1 and Mg2, a coarser mesh of k-points may change the gradient by up to a quarter, or by 0.04 × 10²¹ V/m² where it is small."]}, "run_times": {"this_property": ["r²SCAN single point with electric field gradients (9 atoms, 2,187 k-points): 12 s on 16 vCPUs (AMD EPYC).", "r²SCAN single point with electric field gradients (9 atoms, 1,029 k-points): 20 s on 4 vCPUs (AMD EPYC).", "Together these used 4.5 vCPU-minutes."]}}